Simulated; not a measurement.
{"formula": "Nd3IrO7", "space_group": "P2_1/c", "property": "Mössbauer parameters", "of": {"nucleus": "193Ir"}, "method": {"name": "r²SCAN", "program": "our DFT code", "known_error": "These runs use our DFT code's usual PAW data, as the ground state did."}, "notes": ["The hyperfine field rests on the calculated magnetic order, leaves out its orbital and dipolar parts, which can be as large, and isn't given as a value. It has hardly been tested at this nucleus, and may be several times off.", "Spin–orbit coupling is left out, which can move the gradients at and beside Ir. In our tests it moved some heavy elements' by next to nothing, and Bi's in Bi₂Se₃ by over half.", "The gradients are those of the magnetic state, whose order, uneven filling of the orbitals or slight distortion can give a site a gradient or an asymmetry that the structure's symmetry forbids.", "The gradient at Ir depends on how its open d shell is filled, which spin–orbit coupling, left out here, can change. In our tests on four salts of Fe with nearly degenerate d orbitals, the splittings were mostly 1.6 to 3 times too large.", "Where the asymmetry is near 1, the signs and Vzz's axis say little.", "The remaining notes are on the crystal's structure and ground state.", "Nd is calculated as trivalent, with its 4f electrons held in the core, so their moment and levels are left out. Its PAW file is pslibrary's, regenerated with an added f projector that was set by agreement with VASP.", "With spin–orbit coupling a gap in r²SCAN is usually too narrow, so it needn't be nearer the real one than the gap without.", "The ground state's values with spin–orbit coupling are our DFT code's without it, plus the changes that VASP finds in r²SCAN, since our DFT code can't add it with our PAW files that hold 4f electrons in the core.", "The magnetic orders were compared without spin–orbit coupling, which is strong on Ir, and can change which is lowest.", "r²SCAN can choose the wrong magnetic order, or give one to a crystal that really has none."], "caution": "The crystal's structure or ground state is in some doubt; see the notes after the results.", "values": {"sites": {"Ir1": {"isomer_shift_mm_per_s": -0.16, "quadrupole_splitting_mm_per_s": -2.2, "Vzz_1e21_V_per_m2": -12.5, "asymmetry": 0.95, "Vzz_axis": "at 54° to its shortest bond (to O)", "contact_hyperfine_field_T": null}, "Ir2": {"isomer_shift_mm_per_s": -0.14, "quadrupole_splitting_mm_per_s": -2.18, "Vzz_1e21_V_per_m2": -12.6, "asymmetry": 0.89, "Vzz_axis": "at 61° to its shortest bond (to O)", "contact_hyperfine_field_T": null}}, "mean_isomer_shift_mm_per_s": -0.15}, "structure": {"cell": {"a": 6.646, "b": 7.492, "c": 13.227, "beta": 110.95}, "sites": [["Nd", "4e", 0.0282, 0.2446, 0.2915], ["Nd", "4e", 0.4117, 0.7413, 0.485], ["Nd", "4e", 0.4695, 0.0008, 0.745], ["Ir", "2a", 0, 0, 0], ["Ir", "2c", 0, 0, 0.5], ["O", "4e", 0.0213, 0.5473, 0.3627], ["O", "4e", 0.0809, 0.0408, 0.661], ["O", "4e", 0.0909, 0.7497, 0.549], ["O", "4e", 0.2935, 0.0411, 0.5158], ["O", "4e", 0.326, 0.0397, 0.054], ["O", "4e", 0.3381, 0.7248, 0.8017], ["O", "4e", 0.3927, 0.236, 0.3299]], "relaxed_in": "r²SCAN", "starting_structure": "a calculated one from the Materials Project"}, "ground_state": {"method": "r²SCAN", "program": "our DFT code", "energy_above_hull_meV_per_atom": 0, "magnetic_order_without_4f_moments": "ferrimagnetic", "kind_of_order_is_decided_in_this_method": false}, "notes_on_the_results": {"notes": ["The parameters are for atoms at rest. Velocities are for the γ ray of 73 keV. The splitting has the sign of eQVzz, for the ground level's tabulated quadrupole moment Q of +751 mb (Stone, IAEA, INDC(NDS)-0833, 2021). A site's number counts its element's sites in the structure's order.", "At Ir1 the calculation gives a contact hyperfine field of size 59.6 T.", "At Ir2 the calculation gives a contact hyperfine field of size 59.6 T.", "By Löwdin's projections in our DFT code, Ir1's d orbitals hold 6.75 electrons, and dxy + dx²−y² − (dxz + dyz)/2 − dz² is −0.11, with z along the axis of Vzz; Ir2's d orbitals hold 6.77 electrons, and dxy + dx²−y² − (dxz + dyz)/2 − dz² is −0.12, with z along the axis of Vzz. These counts move charge from anions to cations, so they compare only between sites with like neighbours, and to about 0.03 electron. A positive imbalance makes Vzz more positive, but uneven p orbitals, which aren't counted, often outweigh it.", "The isomer shift is against Ir metal, from the density at the nucleus by a straight line that is fitted to the measured shifts of 7 sites. So few sites make the known error itself unsure, and five of them are complex ions, which we calculated in salts of our own choice. Any hyperfine field from the 4f moments of Nd is left out.", "The remaining notes are on the crystal's structure and ground state.", "Its opposed Ir moments are equal, as in an antiferromagnet, and it counts as ferrimagnetic only because no symmetry relates their sites.", "The ground state's band edges weren't searched for again with spin–orbit coupling, so its gap with that may be too wide.", "Without a U, the gap in r²SCAN of a compound with moments on an open d shell can be several times too narrow.", "By the formula's charges, its Ir has four 5d electrons, and in an octahedron spin–orbit coupling usually leaves such an ion with no moment (J = 0). So the real crystal may well have no moments on Ir, and no order of them. In our tests K₂OsBr₆ and Ba₂YIrO₆ kept their moments even with the coupling, though both are really non-magnetic (Warzanowski et al., doi:10.1103/PhysRevB.108.125120, 2023; and Hammerath et al., arXiv:1707.06027, 2017)."]}, "run_times": {"this_property": ["Our DFT code, r²SCAN single point with electric field gradients (44 atoms, 72 k-points, spin-polarised): 4.1 min on 16 vCPUs (Intel Xeon).", "Our DFT code, r²SCAN single point (44 atoms, 72 k-points, spin-polarised): 2.1 min on 16 vCPUs (AMD EPYC).", "Together these used 99 vCPU-minutes."]}}